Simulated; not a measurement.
{"formula": "YNi8In3", "space_group": "R3m", "property": "orbital make-up of the electronic states", "method": {"name": "r²SCAN, with Löwdin's projections of the states", "program": "our DFT code", "known_error": "In our tests on 61 crystals, our DFT code and VASP agreed within 0.05 eV on a centre and 1 point on a share nine times in ten, but another choice of orbitals often changes a share by 10 to 60% of itself, and typically moves a centre by 0.1 eV, or by 0.3 for an early metal's d and 0.7 for a metal's p."}, "notes": ["Our DFT code projects the states on free atoms' orbitals, made orthogonal by Löwdin's method, and our own script averages over energy, so counts and shares are approximate."], "structure": {"cell": {"a": 4.895, "c": 24.179}, "sites": [["Y", "3a", 0, 0, 0], ["Ni", "3a", 0, 0, 0.1882], ["Ni", "3a", 0, 0, 0.6886], ["Ni", "9b", 0.165, 0.835, 0.7728], ["Ni", "9b", 0.1668, 0.8332, 0.27], ["In", "3a", 0, 0, 0.3799], ["In", "3a", 0, 0, 0.5023], ["In", "3a", 0, 0, 0.8741]], "relaxed_in": "r²SCAN", "starting_structure": "a calculated one from the Alexandria database"}, "values": {"filled_shells": null, "shares_at_the_fermi_level_percent": null}, "ground_state": {"method": "r²SCAN", "program": "our DFT code", "energy_above_hull_meV_per_atom": 66, "magnetic_order": "none"}, "notes_on_the_results": {"notes": ["A run for this analysis departs from the ground state's: a moment differs by 0.17 μB. So one of the two isn't converged, or they are in different states. For that reason its figures, which follow, don't count as the crystal's values. Filled states per atom, of the shells that this analysis covers, with their centre, and in brackets their mean energies around the 10% and the 90% mark: Y 4d, 2.5 electrons at −2.69 eV (−5.64 to −0.67); Ni 3d, 8.9 electrons at −1.72 eV (−3.26 to −0.50); In 5s, 1.2 electrons at −6.30 eV (−9.24 to −1.21); In 5p, 2.3 electrons at −4.05 eV (−7.45 to −1.41). Energies are from the Fermi level, and states are counted down to −12 eV, or −17 for Y 4d, In 5s and In 5p. A shell may have gaps between its marks, and a little weight in a distant band can pull either one far out. The d shell of Y is wide enough to take in part of its neighbours' states, so its count can be too high.", "A run for this analysis departs from the ground state's: a moment differs by 0.17 μB. So one of the two isn't converged, or they are in different states. For that reason its figures, which follow, don't count as the crystal's values. States at the Fermi level, per eV and per atom of each element: Y 4d 0.234, Ni 3d 0.895, In 5s 0.168 and In 5p 0.183. So the states there are 2% Y 4d, 76% Ni 3d, 5% In 5s, 6% In 5p and 11% in other orbitals. All the states, of both spins, per eV and atom: 0.790 at the Fermi level. Below it they average 1.066 over 0.3 eV and 1.924 over 1.5 eV, and above it 0.594 and 0.476. Within 1.5 eV of the Fermi level, and averaged over about 0.1 eV, that density is highest (3.34) at −0.90 eV, and stays above half of that from −2.68 to −0.33 eV, which reaches beyond those 1.5 eV. It is lowest (0.18) at the upper end of that range."]}, "run_times": {"this_property": ["Our DFT code, r²SCAN single point with density of states, 3 runs (12 atoms, 16×16×16 k-mesh for the density of states, spin-polarised): from 3.8 min (9×9×9 k-mesh) to 12 min (13×13×13 k-mesh) on 16 vCPUs (AMD EPYC), summing to 28 min."]}}